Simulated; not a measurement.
{"material": "amorphous SiO₂/largely crystalline HfO₂ with an oxide layer of 75% Lu and 25% Dy", "family": "dipole layers between amorphous silica and largely crystalline hafnia", "design": {"dopant": "Dy", "codopant": "Lu", "share": 75}, "added_cations_1e14_per_cm2": {"Dy": 1.81, "Lu": 5.44}, "method": "Learned potentials made this structure. NEP89 quenched the two films, and PET-MAD relaxed them, and then, with every mass set to 25 u, melted the middle of the stack at 5000 K, held it at 3200 K for 4.5 ps, cooled it to 1400 K in 9 ps and then to 100 K, and relaxed it. r²SCAN in our DFT code at 500 eV (PAW, Γ point, dipole correction) then relaxed it for up to 12 steps, towards 0.12 eV/Å. Atoms tagged 0 stayed where the potentials put them, and those tagged 2 moved as one body. The undoped stacks' and crystalline oxides' values were calculated beforehand in our DFT code, with the same PAW files. A threshold shift is the vacuum step of a blank, which is the same stack with a layer of HfO₂, less this stack's. The learned potential is poor for open 4f shells, so it melted Y in place of Dy, and only the DFT relaxation tells the two apart. There Dy is trivalent, with its 4f electrons held in the core, so their levels are left out of the gap.", "check_against_measurements": "This method missed its check: for six elements, differences between mean shifts were 0.32 V off, where 0.25 was allowed and predicting no change gives 0.44. That supports a large change's direction, and not its size. The other quantities are unchecked. Measured with Dy alone, in other stacks: about −0.25 V from a 1 nm cap, of which an unknown share reached the interface (Van Elshocht et al., Journal of Vacuum Science and Technology B 27, 209, 2009). No measured shift was compared for Lu.", "limits": "There is no silicon channel, gate metal or fixed charge, and the layer was put at the interface by hand. The potentials have no explicit long-range electrostatics. PET-MAD's energies favour large dipoles more than r²SCAN's do, so it probably exaggerates differences between layers. The slab's free faces can set its gap. The melt's height is fixed by an assumed volume for each oxide, which the added thickness mostly repeats.", "note": "This is one small glass. Its step scatters from glass to glass by 0.6 to 1.2 V, depending on the layer, so only the mean of many is a prediction. A state's shares are as our DFT code divides it among the atoms, and another division would give other shares.", "caution": "Some of these results are doubtful; see the notes after them.", "zero_of_the_shifts": "The blank only adds HfO₂ to HfO₂, which should shift nothing, yet its vacuum step lies 0.26 ± 0.05 V from that of the stack with no layer, for an unknown cause. So the zero of these shifts is unsure by about that much, and those from the blank were mostly more negative than the measured ones.", "threshold_shift_of_all_cells_V": {"mean": -0.384, "standard_error": 0.072, "cells": 127, "mean_from_the_stack_with_no_layer": -0.117}, "r2SCAN": {"vacuum_step_hafnia_less_silica_eV": -1.893, "slab_gap_eV": 3.834, "highest_filled_state_shares": {"O": 0.9, "Si": 0.02, "Hf": 0.0, "Dy": 0.01, "Lu": 0.07}, "lowest_empty_state_shares": {"O": 0.4, "Si": 0.0, "Hf": 0.57, "Dy": 0.0, "Lu": 0.02}, "threshold_shift_V": 0.368, "largest_force_left_eV_per_angstrom": 0.666, "dopants": {"Dy": {"effective_coordination_number": 5.13, "oxygen_bond_angstrom": 2.216, "share_of_its_oxygens_on_Si": 0.3, "share_of_its_oxygens_on_Hf": 0.6}, "Lu": {"effective_coordination_number": 5.35, "oxygen_bond_angstrom": 2.209, "share_of_its_oxygens_on_Si": 0.5, "share_of_its_oxygens_on_Hf": 0.61}}, "Si_O_Si_bridges": 40, "oxygens_on_one_Si": 16, "O_O_bonds": 0}, "structure_from_the_learned_potentials": {"cell_angstrom": [10.5, 10.5, 29.0], "elements": "O Si Si O O O Si O O O O Si O Si Si O Si Si O O O Si Si O O O O O O O O O Si O O O Si Si O O O Si O O O O Si O Si O Si O O O O Si O O Si Si O O Si Si O O Si O Si O O O Hf O O Hf O O Hf O O O Hf Hf Hf O O Hf O O Hf O O Hf O O O Hf O O O O O O Hf Hf O O O O O O O O O O O Hf Hf O O O O O O Hf Hf O O Hf O O Hf Hf Hf O O O O Hf O Hf Hf Hf O Dy O Lu O O Lu O Dy Lu O O Lu Lu Lu O O O O O", "tags": "11011110011110101111101110110111100101000000001100000110011111001001000012212211222112212211122211111112211121121222122111212212221122222111122111111111111111111111", "positions_angstrom": [[1.302, 2.504, 9.757], [1.672, 8.091, 9.442], [0.545, 3.571, 8.849], [0.852, 2.546, 12.474], [0.019, 4.691, 9.888], [5.985, 1.693, 10.12], [0.508, 1.727, 13.845], [4.433, 6.752, 5.262], [5.133, 9.379, 5.758], [3.3, 7.342, 13.741], [4.857, 5.493, 9.517], [10.023, 6.095, 10.511], [5.977, 7.528, 13.969], [8.955, 9.348, 6.899], [7.491, 8.299, 14.183], [5.259, 4.156, 5.318], [10.459, 9.314, 17.298], [4.519, 7.717, 14.747], [7.015, 6.765, 16.408], [4.709, 9.946, 10.325], [7.469, 2.688, 12.155], [8.358, 6.497, 8.152], [3.325, 10.161, 11.156], [5.697, 3.448, 17.91], [2.881, 1.218, 11.227], [4.256, 7.725, 7.699], [8.674, 6.517, 9.719], [9.886, 5.902, 12.077], [6.817, 6.023, 8.076], [2.952, 3.799, 11.52], [9.621, 10.06, 10.93], [9.84, 0.647, 13.44], [5.845, 0.205, 9.494], [9.848, 2.943, 7.875], [9.446, 10.3, 8.113], [8.155, 9.126, 12.914], [4.066, 5.213, 5.696], [1.984, 2.555, 11.254], [5.896, 3.523, 7.728], [5.955, 1.586, 5.803], [10.474, 4.151, 5.585], [6.244, 3.152, 6.182], [1.408, 8.662, 7.936], [2.59, 8.597, 5.695], [10.284, 9.016, 5.973], [8.441, 7.936, 7.472], [7.302, 2.553, 10.578], [8.564, 1.725, 9.902], [6.064, 0.06, 6.416], [7.864, 3.404, 5.996], [1.165, 8.214, 6.402], [2.559, 4.74, 5.248], [1.379, 4.453, 7.752], [7.296, 9.961, 9.614], [0.378, 8.788, 13.044], [1.242, 4.994, 6.2], [0.971, 6.608, 6.231], [2.657, 6.771, 9.426], [9.63, 9.748, 12.55], [8.792, 0.13, 9.625], [3.444, 9.694, 12.648], [7.059, 4.05, 9.939], [9.262, 3.897, 6.66], [3.867, 6.323, 8.489], [2.224, 9.307, 10.308], [5.434, 0.229, 7.916], [4.122, 8.143, 6.101], [0.427, 7.419, 10.197], [6.134, 4.733, 8.79], [9.126, 5.378, 7.302], [7.634, 10.082, 6.259], [3.843, 5.244, 7.295], [2.045, 5.123, 19.481], [5.563, 7.578, 21.935], [5.562, 10.302, 21.741], [4.021, 7.429, 18.266], [9.062, 7.578, 21.933], [7.314, 5.092, 23.696], [8.694, 5.804, 15.932], [3.542, 3.639, 16.424], [9.065, 10.301, 21.742], [0.312, 2.651, 23.746], [9.062, 3.799, 23.323], [5.764, 0.132, 15.999], [7.368, 7.441, 18.32], [3.812, 5.092, 23.696], [9.061, 2.327, 21.933], [0.271, 2.263, 17.291], [3.812, 7.9, 23.748], [7.312, 2.65, 23.752], [7.277, 2.207, 18.258], [5.548, 6.08, 18.281], [5.497, 1.202, 14.312], [9.064, 9.048, 23.325], [0.313, 7.9, 23.748], [0.313, 10.343, 23.699], [7.399, 6.19, 20.071], [8.942, 4.783, 19.633], [1.971, 1.396, 18.096], [7.243, 1.618, 16.316], [0.24, 5.774, 20.088], [2.147, 5.033, 14.01], [0.143, 5.833, 15.582], [0.312, 5.093, 23.696], [2.063, 3.798, 23.323], [3.887, 2.212, 17.993], [3.805, 6.293, 20.072], [1.934, 1.054, 14.265], [7.312, 10.341, 23.699], [3.86, 1.043, 20.01], [4.252, 9.186, 15.358], [9.064, 5.052, 21.739], [8.788, 5.818, 17.972], [2.063, 10.301, 21.742], [5.563, 5.052, 21.74], [5.563, 2.327, 21.936], [7.402, 0.945, 19.891], [5.563, 3.799, 23.323], [7.312, 6.463, 22.223], [9.19, 3.025, 18.317], [0.826, 9.167, 18.714], [3.66, 9.045, 19.429], [2.063, 2.326, 21.934], [9.063, 8.547, 17.786], [3.813, 2.651, 23.749], [3.812, 1.212, 22.224], [5.479, 4.696, 19.699], [7.313, 7.9, 23.75], [2.062, 5.052, 21.74], [2.063, 9.048, 23.324], [7.268, 8.88, 19.819], [1.202, 4.003, 17.943], [0.312, 6.462, 22.222], [5.564, 9.048, 23.325], [0.311, 1.212, 22.223], [2.062, 7.578, 21.932], [3.812, 10.342, 23.7], [0.784, 9.003, 15.986], [9.898, 0.398, 17.501], [2.042, 10.499, 19.626], [3.923, 1.1, 16.322], [7.312, 1.212, 22.225], [3.812, 6.463, 22.222], [5.571, 10.0, 19.598], [0.101, 2.491, 15.272], [5.602, 4.938, 16.165], [3.652, 3.772, 19.459], [0.39, 6.66, 13.636], [7.225, 3.645, 19.854], [2.31, 6.435, 17.962], [3.702, 2.305, 14.625], [0.313, 0.91, 20.176], [3.799, 5.255, 12.74], [2.218, 9.442, 14.28], [5.665, 8.703, 17.889], [5.11, 3.995, 14.11], [7.028, 2.623, 14.145], [2.075, 5.223, 16.141], [9.112, 10.077, 19.612], [4.189, 6.68, 16.04], [5.588, 0.852, 18.1], [7.178, 9.384, 15.324], [7.624, 4.263, 15.416], [8.674, 7.178, 14.416]]}, "structure_after_r2SCAN": {"cell_angstrom": [10.5, 10.5, 29.0], "elements": "O Si Si O O O Si O O O O Si O Si Si O Si Si O O O Si Si O O O O O O O O O Si O O O Si Si O O O Si O O O O Si O Si O Si O O O O Si O O Si Si O O Si Si O O Si O Si O O O Hf O O Hf O O Hf O O O Hf Hf Hf O O Hf O O Hf O O Hf O O O Hf O O O O O O Hf Hf O O O O O O O O O O O Hf Hf O O O O O O Hf Hf O O Hf O O Hf Hf Hf O O O O Hf O Hf Hf Hf O Dy O Lu O O Lu O Dy Lu O O Lu Lu Lu O O O O O", "tags": "11011110011110101111101110110111100101000000001100000110011111001001000012212211222112212211122211111112211121121222122111212212221122222111122111111111111111111111", "positions_angstrom": [[1.181, 2.299, 9.6], [1.681, 8.105, 9.439], [0.545, 3.571, 8.849], [0.731, 2.392, 12.297], [0.045, 4.646, 9.914], [5.956, 1.694, 10.116], [0.398, 1.517, 13.617], [4.433, 6.752, 5.262], [5.133, 9.379, 5.758], [3.201, 7.306, 13.362], [4.852, 5.484, 9.521], [10.053, 6.085, 10.476], [5.898, 7.213, 13.464], [8.955, 9.348, 6.899], [7.442, 7.876, 13.769], [5.259, 4.156, 5.318], [10.424, 8.457, 16.826], [4.499, 7.314, 14.355], [6.844, 6.125, 15.876], [4.683, 9.955, 10.291], [7.593, 2.571, 12.064], [8.358, 6.497, 8.152], [3.342, 10.174, 11.151], [5.574, 2.755, 17.337], [2.898, 1.263, 11.302], [4.256, 7.725, 7.699], [8.674, 6.476, 9.721], [10.012, 5.936, 12.03], [6.817, 6.023, 8.076], [2.683, 3.823, 11.081], [9.654, 10.024, 10.808], [9.618, 0.51, 13.269], [5.847, 0.209, 9.482], [9.848, 2.943, 7.875], [9.446, 10.3, 8.113], [8.167, 8.844, 12.627], [4.066, 5.213, 5.696], [1.84, 2.491, 11.07], [5.896, 3.523, 7.728], [5.955, 1.586, 5.803], [10.474, 4.151, 5.585], [6.244, 3.152, 6.182], [1.408, 8.662, 7.936], [2.59, 8.597, 5.695], [10.284, 9.016, 5.973], [8.441, 7.936, 7.472], [7.311, 2.536, 10.517], [8.526, 1.713, 9.782], [6.064, 0.06, 6.416], [7.864, 3.404, 5.996], [1.165, 8.214, 6.402], [2.559, 4.74, 5.248], [1.379, 4.453, 7.752], [7.277, 9.945, 9.616], [0.427, 8.79, 12.921], [1.242, 4.994, 6.2], [0.971, 6.608, 6.231], [2.697, 6.809, 9.464], [9.621, 9.545, 12.363], [8.768, 0.126, 9.572], [3.621, 9.927, 12.705], [7.067, 4.046, 9.928], [9.262, 3.897, 6.66], [3.867, 6.323, 8.489], [2.213, 9.299, 10.392], [5.434, 0.229, 7.916], [4.122, 8.143, 6.101], [0.405, 7.419, 10.085], [6.134, 4.733, 8.79], [9.126, 5.378, 7.302], [7.634, 10.082, 6.259], [3.843, 5.244, 7.295], [1.951, 4.366, 18.974], [5.44, 6.784, 21.402], [5.439, 9.507, 21.209], [3.897, 6.69, 17.653], [8.94, 6.783, 21.401], [7.192, 4.297, 23.164], [8.499, 5.202, 15.36], [3.433, 3.0, 15.811], [8.942, 9.507, 21.209], [0.189, 1.857, 23.214], [8.94, 3.004, 22.79], [5.794, -0.335, 15.526], [7.228, 6.698, 17.813], [3.689, 4.298, 23.164], [8.938, 1.533, 21.401], [0.108, 1.483, 16.963], [3.689, 7.106, 23.216], [7.189, 1.856, 23.219], [7.107, 1.532, 17.905], [5.409, 5.346, 17.721], [5.866, 0.873, 13.917], [8.941, 8.254, 22.792], [0.19, 7.106, 23.215], [0.191, 9.548, 23.166], [7.268, 5.467, 19.557], [8.814, 4.074, 19.103], [1.928, 0.567, 17.493], [7.461, 0.881, 16.057], [0.122, 5.036, 19.546], [1.928, 5.014, 13.657], [-0.052, 5.388, 15.347], [0.189, 4.298, 23.164], [1.94, 3.004, 22.79], [3.714, 1.606, 17.242], [3.682, 5.533, 19.535], [1.746, 0.822, 14.099], [7.19, 9.546, 23.166], [3.756, 0.215, 19.566], [4.33, 8.669, 15.181], [8.942, 4.257, 21.206], [8.556, 5.01, 17.408], [1.941, 9.506, 21.209], [5.44, 4.258, 21.208], [5.44, 1.533, 21.403], [7.225, 0.185, 19.423], [5.44, 3.004, 22.791], [7.189, 5.669, 21.69], [9.089, 2.228, 18.022], [0.709, 8.358, 18.276], [3.492, 8.293, 18.819], [1.94, 1.532, 21.401], [8.991, 7.74, 17.254], [3.69, 1.857, 23.216], [3.69, 0.417, 21.692], [5.319, 3.973, 19.138], [7.19, 7.105, 23.218], [1.939, 4.257, 21.207], [1.94, 8.253, 22.791], [7.184, 8.163, 19.288], [1.123, 3.137, 17.554], [0.189, 5.668, 21.689], [5.441, 8.254, 22.792], [0.188, 0.418, 21.691], [1.94, 6.784, 21.399], [3.69, 9.548, 23.167], [0.864, 8.123, 15.567], [9.935, -0.442, 16.871], [1.974, 9.751, 19.102], [3.86, 0.513, 15.519], [7.189, 0.418, 21.692], [3.689, 5.669, 21.69], [5.416, 9.27, 19.058], [-0.122, 2.263, 15.016], [5.418, 4.257, 15.526], [3.534, 2.992, 18.9], [0.5, 6.602, 13.671], [7.066, 2.956, 19.394], [2.249, 5.555, 17.362], [3.905, 1.686, 13.671], [0.204, 0.188, 19.603], [3.588, 5.153, 12.348], [2.356, 9.292, 14.292], [5.559, 7.934, 17.476], [4.66, 3.72, 13.505], [7.776, 1.746, 13.954], [1.712, 4.342, 15.63], [8.99, 9.318, 19.065], [4.18, 6.151, 15.479], [5.394, 0.19, 17.556], [7.157, 8.862, 14.993], [7.459, 3.608, 14.888], [8.563, 6.758, 14.041]]}, "notes_on_the_results": {"known_limit": "Where our DFT code holds a lanthanide's 4f shell in the core, it uses pslibrary's PAW files with an added f projector. That projector was set by agreement with VASP, so a repeat in VASP isn't wholly independent. "}, "run_times": ["melt and quench of 2 cells with the learned potential PET-MAD, 64 runs (164 atoms): 2,667 to 5,602 s each on 4 vCPUs (AMD EPYC, Intel Xeon).", "r²SCAN relaxation in our DFT code, 127 runs (164 atoms): 112 to 2,844 s each on 16 vCPUs (AMD EPYC, Intel Xeon).", "HSE06 single point in our DFT code, 4 runs (164 atoms): 563 to 2,771 s each on 16 vCPUs (AMD EPYC, Intel Xeon)."]}